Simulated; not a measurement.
{"formula": "GaWMoO6", "space_group": "Pc", "property": "refractive index and optical absorption", "method": {"name": "r²SCAN+U by independent particles, moved to HSE06's gap, without excitons, local fields, phonons or spin–orbit coupling", "program": "dft", "known_error": "We have no test on magnets, and in our tests on 54 other crystals with direct gaps over 1.2 eV, it missed the refractive index measured below the gap by 3% on average."}, "notes": ["Those differ slightly, which adds to the error of any difference between the runs, and can by itself fail a check.", "In a magnet one shift for all transitions is crude, and those within an ion's own shell, which colour many such crystals, are missing. If p, d or f levels of W form a band edge, spin–orbit coupling mixes them, which can brighten a weak or forbidden transition, though not one that parity forbids.", "Spin–orbit coupling, which is left out, may change the gap and this spectrum.", "The onsets share the error of HSE06's gap. In our one test on a magnet of a 4d or 5d metal HSE06's gap was about 2 eV wider than the measured one, and in 44 magnetic insulators of 3d metals it missed by 0.7 eV on average.", "Coordinates of k are in the reciprocal axes of the conventional cell.", "The remaining notes are on the crystal's structure and ground state.", "The gap in r²SCAN+U may be too narrow, but a U on Mo or W can also open a gap in a crystal that is really a metal.", "The magnetic orders were compared without spin–orbit coupling, which is strong on W, and can change which is lowest.", "r²SCAN+U can choose the wrong magnetic order, or give one to a crystal that really has none.", "With a U, an order of the d orbitals can distort a crystal far more than it really does."], "caution": "Some of these results are doubtful; see the notes after them.", "structure": {"cell": {"a": 4.598, "b": 4.6, "c": 10.345, "beta": 115.74}, "sites": [["Ga", "2a", 0, 0.2484, 0], ["W", "2a", 0.3285, 0.2532, 0.3336], ["Mo", "2a", 0.665, 0.247, 0.6641], ["O", "2a", 0.0444, 0.0411, 0.838], ["O", "2a", 0.2966, 0.4573, 0.4951], ["O", "2a", 0.3586, 0.0571, 0.1658], ["O", "2a", 0.6353, 0.4482, 0.8342], ["O", "2a", 0.7005, 0.0561, 0.4988], ["O", "2a", 0.9744, 0.4424, 0.1663]], "relaxed_in": "r²SCAN+U (U = 3 eV on W and 2.7 eV on Mo)", "starting_structure": "a calculated one from the Alexandria database"}, "values": {"refractive_index_at_long_wavelengths": 2.48, "electronic_permittivity": 6.15, "refractive_index_at_589_nm": 2.7, "refractive_index_at_589_nm_by_polarisation": {"nearly perpendicular to the bc plane": 2.62, "along b": 2.67, "at 8° from c": 2.79}, "birefringence_at_long_wavelengths": 0.078, "birefringence_at_589_nm": 0.168, "abbe_number": null, "onset_of_direct_absorption_at_1_per_μm_eV": 1.32, "onset_above_band_gap_eV": 0.1, "onset_of_direct_absorption_at_10_per_μm_eV": 2.48, "direct_absorption_at_589_nm_per_μm": 0.45, "efficiency_of_an_ideal_solar_cell_0.5_μm_thick_by_direct_absorption_percent": 24.6}, "ground_state": {"method": "r²SCAN+U", "program": "dft", "energy_above_hull_meV_per_atom": 39, "magnetic_order": "antiferromagnetic"}, "notes_on_the_results": {"notes": ["Every transition is moved down by 0.18 eV, which makes the least direct gap 1.22 eV, as in HSE06. That is also its band gap.", "The transition across r²SCAN+U's least direct gap, at the zone-boundary point k = (0.5, 0, 0), is weak: its Kane energy 2|p|²/m is 0.03 eV, as a mean over polarisations. The first transition at that point whose mean Kane energy is 1 eV or more lies 2.34 eV higher.", "The polarisations' onsets lie close together: their spread, from where one reaches 1 per μm to where all do, is 0.02 eV.", "Up to 8 eV, the mean ε₂, smoothed, has peaks of 1.1 at 1.6 eV, 2.1 at 2.5 eV, 4.6 at 3.6 eV and 5.9 at 4.6 eV.", "Light of 589 nm lies above the direct gap, so the index there is the real part of a complex one, which we haven't tested and which can change fast with the wavelength. The mean index rises by 0.1536 from 656 to 486 nm, for an Abbe number of 11.1, which doesn't count, since the crystal absorbs at or near those wavelengths.", "Sunlight (AM1.5G) offers 39.1 mA/cm² above the band gap of 1.22 eV, of which a film 500 nm thick on a mirror, with no reflection at its front, absorbs 29.2. With only the radiative loss of a perfect absorber with that gap, a film's efficiency would be 24.6%.", "HSE06 can hold up moments and open a false gap in a compound of a 4d or 5d metal that is really a metal, as many ruthenates and molybdates are.", "The remaining notes are on the crystal's structure and ground state.", "The crystal's relaxation began in space group P4_2nm with 18 atoms in the primitive cell, and didn't keep that symmetry.", "A U works against bonds between atoms of Mo or W, and favours moments in their place: in our tests with r²SCAN, it removed the pairs of MoO₂'s measured structure, and took the real La₂Mo₂O₇ from 9 to 67 meV per atom above the hull. Here such atoms have moments and lie near enough to bond, so those moments, the structure and any gap may be false, and the crystal may seem more stable than it is."]}, "run_times": {"this_property": ["HSE06 single point with band energies (18 atoms, 50 k-points, bands at 6 k-points, spin-polarised): 81 s on 16 vCPUs (AMD EPYC).", "PBEsol+U single point, 2 runs (18 atoms, 18 k-points, spin-polarised): 12 to 15 s each on 4 vCPUs (AMD EPYC).", "PBEsol+U search for the lowest filling of the orbitals (18 atoms, 18 k-points, spin-polarised, light settings): 58 s on 4 vCPUs (AMD EPYC).", "HSE06 single point with band energies (18 atoms, 50 k-points, bands at 6 k-points, spin-polarised): 5.4 min on 16 vCPUs (AMD EPYC).", "r²SCAN+U single point with independent-particle optics, 2 runs (18 atoms, 196 k-points, spin-polarised): 1.8 min (1 k-point for the optics, 43 empty bands) and 21 min (67 empty bands) on 16 vCPUs (AMD EPYC).", "Together these used 8.1 vCPU-hours."]}}